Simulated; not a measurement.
{"material": "ScCu", "space_group": "Pm-3m (221)", "method": "Plane-wave PAW DFT in our DFT code, on a perfect, fully ordered crystal, which may really be disordered, or stable only at another pressure or temperature. The main method, r²SCAN, relaxed it at 0 K within its space group, and searched its primitive cell for a lower electronic or magnetic state. Its Fermi surface is in r²SCAN, PBEsol, LAK (the meta-GGA of Lebeda, Aschebrock and Kümmel) and HSE06, all from that structure and any moments, with no further search. Spin–orbit coupling is left out unless it's named. The interpolated bands were cut into sheets at a row of energies, for a thermal mean at 295 K, and Chambers's formula was summed over the electrons' semiclassical orbits on them, without magnetic breakdown. Except in any section on phonons, the scattering isn't calculated. Every state is assumed to have either the same mean free path λ or the same relaxation time, whose size then cancels from the weak-field Hall coefficient.", "definitions": "The Hall tensor R is that of E = (R B) × J, and is negative for electrons. Its mean is a third of its trace. The Hall density is 1/|eR|, from that mean, and counts the carriers only for a single round pocket. ρλ is the resistivity times an equal path, and its mean is that of the mean conductivity. The Hall mobility is the size of the mean R over the mean resistivity, so in an anisotropic metal it mixes directions. It's left out where the anisotropy is extreme, or puts it above the mobility for every choice of axes. The ballistic conductance is per area of the named plane. x lies along a, y in the plane of a and b, and z at right angles to both.", "tests": "Our tests, as shares of a Hall tensor's largest component (or of 0.5e-10 m³/C, if that is more), for assumed scattering: in the main method, finer meshes and sheets moved about 4,000 metals' tensors at 0 K by a median 0.3%, about one in 100 by over 10%, and the worst by 56%. Our own sum over the triangles stands in for the orbits where the usual sheets failed, where ρλ differs over tenfold between directions, or where the tensors at 0 and 295 K lie very far apart. In PBEsol, VASP with BoltzTraP2 repeated 131 cells of up to 8 atoms within a median 2.5% for equal paths and 5% for equal times, though a tenth were over about 20% off, and the worst 73%. The finer settings moved the mean transverse magnetoresistance at 100 T nm by a median 0.3% of itself and up to 20%, where it's over 0.001%. HSE06's k-mesh is twice as coarse as the others', and neither it nor the phonons' meshes were tested.", "lab_check": "Our Hall coefficients missed their lab check, which was fixed beforehand for equal paths. In 15 nonmagnetic compounds at room temperature, two of them silicides and none an aluminide, the main method's differed from the measured ones by a median 59%, with one sign wrong, and 5 of 14 elements' signs were wrong too. For equal times the compounds' differed by 57%, with no sign wrong. With the phonons' own scattering they differed by 39%, with no sign wrong, in the 14 that gave a value. Most of the measurements are of films or were read off figures, and three doubtful ones were left out. Other studies of three of our worst misses, which we looked for only afterwards, differ from those used by up to tenfold and lie nearer to ours, so these figures may overstate our errors up to twofold.", "series": ["Crystals in Pm-3m with 1 Cu and 1 X in the primitive cell: Hall coefficients", "Crystals in Pm-3m with 1 Sc and 1 X in the primitive cell: Hall coefficients"], "doubts": ["Some of these results are doubtful; see the notes after them."], "with_the_phonons'_scattering": {"method": "The linearised Boltzmann equation was solved at 295 K, at each functional's own 0 K lattice and without spin–orbit coupling, with harmonic phonons and their couplings from density-functional perturbation theory. It leaves out thermal expansion, anharmonicity, defects and all other scattering. The mean free path is ρλ over the resistivity, averaged over three axes.", "by_method": {"r²SCAN": {"Hall_coefficient_1e-10_m3_C": 0.166, "resistivity_uohm_cm": 22.6, "mean_free_path_nm": 4.12, "Hall_mobility_cm2_V_s": 0.74, "cell_lengths_A": [3.237, 3.237, 3.237]}, "PBEsol": {"Hall_coefficient_1e-10_m3_C": 0.437, "resistivity_uohm_cm": 21.2, "mean_free_path_nm": 4.49, "Hall_mobility_cm2_V_s": 2.1, "cell_lengths_A": [3.209, 3.209, 3.209]}, "RPBE": {"Hall_coefficient_1e-10_m3_C": 0.4, "resistivity_uohm_cm": 19.2, "mean_free_path_nm": 5.19, "Hall_mobility_cm2_V_s": 2.1, "cell_lengths_A": [3.297, 3.297, 3.297]}}, "the_resistivity's_lab_check": "This method missed its lab check. At room temperature the main method differed from the measured phonon-limited resistivities of 10 compounds by a factor of 1.6 on average (7 too low). Studies of one compound can differ by 70%. It differed from 16 less certain values, most of which include defects' resistance, by a factor of 1.9 on average (15 too low)."}, "Hall_coefficient_at_295_K_for_assumed_scattering_1e-10_m3_C": {"r²SCAN": {"equal_mean_free_paths": 0.298, "equal_relaxation_times": 0.293}, "PBEsol": {"equal_mean_free_paths": 0.585, "equal_relaxation_times": 0.434}, "LAK": {"equal_mean_free_paths": 0.383, "equal_relaxation_times": 0.341}, "HSE06": {"equal_mean_free_paths": 0.311, "equal_relaxation_times": 0.33}}, "its_mean_for_equal_paths": {"sign": "All 4 methods with a value have it positive, though they share that assumption.", "range_across_methods_1e-10_m3_C": 0.287, "as_percent_of_their_mean_size": 73.0}, "from_that_mean": {"r²SCAN": {"sign": "as of holes", "Hall_density_1e22_per_cm3": 20.9, "Hall_density_per_atom": 3.55, "Hall_mobility_for_each_nm_of_path_cm2_V_s": 0.32}, "PBEsol": {"sign": "as of holes", "Hall_density_1e22_per_cm3": 10.7, "Hall_density_per_atom": 1.81, "Hall_mobility_for_each_nm_of_path_cm2_V_s": 0.604}, "LAK": {"sign": "as of holes", "Hall_density_1e22_per_cm3": 16.3, "Hall_density_per_atom": 2.76, "Hall_mobility_for_each_nm_of_path_cm2_V_s": 0.432}, "HSE06": {"sign": "as of holes", "Hall_density_1e22_per_cm3": 20.1, "Hall_density_per_atom": 3.4, "Hall_mobility_for_each_nm_of_path_cm2_V_s": 0.346}}, "by_band_in_r²SCAN_for_equal_paths": {"about": "The bands near the Fermi level, upwards in energy, but for those with next to no part. Two that a screw axis sticks together on a face of the zone count as one.", "bands": [{"percent_of_the_conductivity": 53.8, "part_of_the_mean_Hall_coefficient_1e-10_m3_C": 1.13}, {"percent_of_the_conductivity": 46.2, "part_of_the_mean_Hall_coefficient_1e-10_m3_C": -0.835}]}, "magnetoresistance": {"about": "The rise of the resistivity in a field, in % and to no finer than 0.001, for equal paths. It depends only on the field times the path. A mean is over fields and currents along x, y and z. These values have no lab check.", "transverse_mean": {"r²SCAN": {"100 T nm": 0.81, "1000 T nm": 18.0}, "PBEsol": {"100 T nm": 0.66, "1000 T nm": 18.0}, "LAK": {"100 T nm": 0.88, "1000 T nm": 19.0}, "HSE06": {"100 T nm": 0.93, "1000 T nm": 20.0}}, "longitudinal_mean": {"r²SCAN": {"100 T nm": 0.35, "1000 T nm": 6.5}, "PBEsol": {"100 T nm": 0.26, "1000 T nm": 5.1}, "LAK": {"100 T nm": 0.3, "1000 T nm": 6.1}, "HSE06": {"100 T nm": 0.36, "1000 T nm": 6.9}}}, "Fermi_surface": {"r²SCAN": {"rho_lambda_1e-16_ohm_m2": 9.32, "mean_speed_1e5_m_s": 5.86, "ballistic_conductance_1e15_S_m2": {"(001)": 0.728, "(110)": 0.809, "(111)": 0.836}}, "PBEsol": {"rho_lambda_1e-16_ohm_m2": 9.68, "mean_speed_1e5_m_s": 5.28, "ballistic_conductance_1e15_S_m2": {"(001)": 0.701, "(110)": 0.776, "(111)": 0.798}}, "LAK": {"rho_lambda_1e-16_ohm_m2": 8.87, "mean_speed_1e5_m_s": 6.14, "ballistic_conductance_1e15_S_m2": {"(001)": 0.76, "(110)": 0.854, "(111)": 0.893}}, "HSE06": {"rho_lambda_1e-16_ohm_m2": 9.0, "mean_speed_1e5_m_s": 7.14, "ballistic_conductance_1e15_S_m2": {"(001)": 0.753, "(110)": 0.841, "(111)": 0.874}}}, "at_0_K": {"Hall_coefficient_1e-10_m3_C": {"r²SCAN": {"equal_mean_free_paths": 0.222, "equal_relaxation_times": 0.276}}, "largest_change_of_a_component_with_finer_meshes_and_sheets_in_r²SCAN": {"equal_mean_free_paths": {"1e-10_m3_C": 0.0, "percent_of_the_largest_component": 0.1}, "equal_relaxation_times": {"1e-10_m3_C": 0.001, "percent_of_the_largest_component": 0.4}}}, "copper_calculated_likewise": {"Hall_coefficient_at_295_K_1e-10_m3_C": {"with_the_phonons'_scattering": {"r²SCAN": -0.399, "PBEsol": -0.389, "RPBE": -0.477}, "equal_mean_free_paths": {"r²SCAN": -0.357, "PBEsol": -0.358, "LAK": -0.35, "HSE06": -0.375}, "equal_relaxation_times": {"r²SCAN": -0.452, "PBEsol": -0.453, "LAK": -0.444, "HSE06": -0.472}}, "transverse_magnetoresistance_at_100_T_nm_percent": {"r²SCAN": 0.027, "PBEsol": 0.027, "LAK": 0.027, "HSE06": 0.028}}, "structure_in_r²SCAN": {"conventional_cell": {"lengths_A": [3.2369, 3.2369, 3.2369], "angles_deg": [90.0, 90.0, 90.0]}, "primitive_vectors_A": [[3.2369, 0.0, 0.0], [0.0, 3.2369, 0.0], [0.0, 0.0, 3.2369]], "fractional_sites": [["Sc", 0.0, 0.0, 0.0], ["Cu", 0.5, 0.5, 0.5]]}, "notes_on_the_results": {"doubts": ["In HSE06 the program warned of a possible lower state, with a gap or unpaired spins, though true metals can get that warning too. None was searched for.", "In r²SCAN its bands' parts of the mean Hall coefficient for equal paths nearly cancel, so unequal scattering could change even its sign."]}, "run_times": ["r²SCAN relaxation of the crystal, with a search for lower electronic states, in our DFT code (2 atoms): 13 s on 32 vCPUs (AMD EPYC).", "r²SCAN Fermi sheets at 295 K, with their orbits in a magnetic field, in our DFT code (2 atoms): 61 s on 16 vCPUs (AMD EPYC).", "r²SCAN Fermi sheets at 0 K, with their orbits in a magnetic field, in our DFT code, 2 runs (2 atoms): 8 to 11 s each on 16 vCPUs (AMD EPYC).", "PBEsol Fermi sheets at 295 K, with their orbits in a magnetic field, in our DFT code (2 atoms): 74 s on 16 vCPUs (Intel Xeon).", "LAK Fermi sheets at 295 K, with their orbits in a magnetic field, in our DFT code (2 atoms): 54 s on 16 vCPUs (AMD EPYC).", "HSE06 Fermi sheets at 295 K, with their orbits in a magnetic field, in our DFT code (2 atoms): 43 s on 16 vCPUs (AMD EPYC).", "r²SCAN phonons and their Hall coefficient, in our DFT code (2 atoms): 451 s on 32 vCPUs (Intel Xeon).", "PBEsol relaxation of the crystal, with a search for lower electronic states, in our DFT code (2 atoms): 9 s on 32 vCPUs (AMD EPYC).", "PBEsol phonons and their Hall coefficient, in our DFT code (2 atoms): 349 s on 32 vCPUs (AMD EPYC 9755).", "RPBE relaxation of the crystal, with a search for lower electronic states, in our DFT code (2 atoms): 12 s on 32 vCPUs (AMD EPYC).", "RPBE phonons and their Hall coefficient, in our DFT code (2 atoms): 186 s on 32 vCPUs (AMD EPYC 9755)."]}